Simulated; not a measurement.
{"step": "cyclo[C(CCHO)CCHCHCH]* → cyclo[C(CCO)CCHCHCH]* + H*", "face": "Rh(211)", "about": "Part of a network of reactions for the thermal atomic layer deposition of Rh on itself. The slab was cut from the crystal at rev-vdW-DF2's lattice (a = 3.811 Å), and is 8.4 Å thick, with its lowest 50% of atoms held. It has (111) terraces three atoms wide, between (100) steps. In rev-vdW-DF2's tests of this slab with Cl, CO and an adatom, a finer k-mesh than the energies' moved an energy of adsorption by up to 0.02 eV (1.3%), a wider cell (where the site was the same) by 0.006 eV (0.4%), and more held layers by 0.03 eV (1.7%), where the percentages are of those energies' mean size. The clean slab has no moment in rev-vdW-DF2, but r²SCAN+rVV10 has a magnetic state that is 2 meV an atom lower, which isn't used.", "method": "Plane-wave PAW DFT in our DFT code. rev-vdW-DF2 made the structures and vibrations, from starts that learned potentials proposed, and r²SCAN+rVV10, optB88-vdW and RPBE are single points on those structures. optB88-vdW is close kin to rev-vdW-DF2, so their agreement shows little, and RPBE has no dispersion, so it binds large fragments too weakly. A star marks what is adsorbed. Each fragment is alone in its cell on a clean face, where a film that grows is crowded and rough. Energies are electronic, with no zero-point energy unless they say so. The slab is Rh72, with its lowest 36 atoms held, in a cell of 1.07 nm² by 25 Å, with a dipole correction. Its k-mesh is 2×2 shifted for structures and 3×3 for energies, which are extrapolated from a Gaussian smearing of 0.2 eV. Each energy had a search for lower electronic states. rev-vdW-DF2's also tested for a magnet, and the other methods have spin only where it found one. Wavenumbers are with the slab held still, so by the reduced mass the stretch of a bond to one of its atoms is too low, by up to about half where that atom is much the lighter. Reactants and products are each at their lowest found, and apart, from runs that aren't among those timed here. Atoms count as bonded within 1.22 times the sum of their covalent radii plus 0.1 Å, and hollows of different stacking aren't told apart.", "search": "The learned potential PET-MAD began 18 scans and 40 guesses with the bonds half made, and refined the lowest, which it also tried at 24 other places. Another learned potential climbed from 32 copies of the lowest tops. DFT tried 4 of the lowest paths, and a lower one may exist. Moves between sites and conformers are taken to be faster than the step. One calculator jumped between all these structures, which is the likely cause of any warning on its trajectory's energy.", "known_errors": ["Against 15 barriers of small molecules on Ru, Rh, Ir and NiAl, derived from measurements (three are those of functionals that match molecular beams, one of them RPBE), the mean absolute error was 0.41 eV (46% of the mean size) in rev-vdW-DF2, 0.50 (55%) in r²SCAN+rVV10, 0.35 (39%) in optB88-vdW and 0.16 (18%) in RPBE. On average rev-vdW-DF2 put the 7 from the gas 0.56 eV (77%) too low, the 5 splittings on the surface 0.29 eV (31%) too low and the 3 recombinations 0.28 eV (22%) too high. In rev-vdW-DF2, 29 differences between them of over 0.2 eV (0.87 on average) were 58% off, and 86% had the right sign. So rev-vdW-DF2 missed our pass mark (0.2 eV and 25%, with differences under 50% off and 85% right in sign). RPBE met it. Trends between faces are barely tested. No measured case had a halogen, a precursor or a large ligand, or was on Mo or a silicide.", "A random 162 steps were searched again on PET-MAD alone, about three times as hard and from another seed. In rev-vdW-DF2 its top was over 0.1 eV lower (about 14% of a typical barrier) in 24, and that much higher in 11. Only 10 of the lower ones were converged saddles that lead to the products, and those were at most 0.5 eV lower.", "As a test of the program alone, VASP made r²SCAN+rVV10 single points on the same structures for 1099 steps of smaller fragments without spin. Its barriers differed from our DFT code's by a mean 0.004 eV (0.6% of their mean size), and by at most 0.03."], "outcome": "The top is a saddle that was converged on DFT's forces, with a negative curvature along its mode. DFT relaxations from its two sides gave the structures before and after it. Those could stop at 0.05 eV/Å, so either may be a shelf and no true minimum.", "top_above_the_reactants_eV": {"rev-vdW-DF2": 0.7, "r²SCAN+rVV10": 0.71, "optB88-vdW": 0.75, "RPBE": 0.74, "range": "0.05 eV, 7% of their mean size (0.05 eV without RPBE)"}, "reaction_energy_eV": {"rev-vdW-DF2": -0.05, "r²SCAN+rVV10": -0.04, "optB88-vdW": -0.02, "RPBE": -0.17, "range": "0.15 eV, of values near zero (0.03 eV without RPBE)", "signs": "too near zero to tell"}, "rates": {"about": "By transition-state theory, at kT/h over the highest in free energy of the top and the two sides, with no tunnelling, diffusion or count of equivalent paths. Where two fragments meet, a constant is per site, and is to be multiplied by both coverages. The adsorbate's atoms vibrate harmonically on a rigid slab, with imaginary modes and those under 50 cm⁻¹ raised to that, which understates the entropy of what is loosely bound.", "°C": [200, 300, 400], "forward": {"rev-vdW-DF2_zero_point_change_to_the_top_eV": -0.17, "rev-vdW-DF2_prefactor_over_the_top_at_300_°C_per_s": "1.5e+13", "log10_rate_constant_per_s": {"rev-vdW-DF2": [7.4, 8.5, 9.3], "r²SCAN+rVV10": [7.3, 8.4, 9.2], "optB88-vdW": [6.9, 8.1, 8.9], "RPBE": [7.0, 8.1, 9.0], "range": [0.5, 0.4, 0.4], "range_without_RPBE": [0.5, 0.4, 0.4]}}, "backward": {"rev-vdW-DF2_zero_point_change_to_the_top_eV": -0.02, "rev-vdW-DF2_prefactor_over_the_top_at_300_°C_per_s": "2.5e+12", "log10_rate_constant_per_s": {"rev-vdW-DF2": [4.7, 6.0, 7.0], "r²SCAN+rVV10": [4.5, 5.9, 6.9], "optB88-vdW": [4.5, 5.9, 6.8], "RPBE": [2.9, 4.5, 5.7], "range": [1.8, 1.5, 1.3], "range_without_RPBE": [0.2, 0.1, 0.2]}}}, "in_rev-vdW-DF2": {"apart": {"cyclo[C(CCHO)CCHCHCH]*": "O to 1 Rh; C to 1 Rh (×4); C to 3 Rh (×2); C to 2 Rh", "H*": "H to 2 Rh", "cyclo[C(CCO)CCHCHCH]*": "C to 2 Rh (×3); C to 1 Rh (×3); C to 3 Rh"}, "along_the_path": {"before": {"eV_against_the_top_on_the_structures_mesh": -0.71, "parting_C2–H3_Å": 1.11, "bonded": "O to 1 Rh; C to 1 Rh (×4); C to 3 Rh (×2); C to 2 Rh"}, "top": {"eV_against_the_top_on_the_structures_mesh": 0.0, "parting_C2–H3_Å": 1.68, "bonded": "O to 1 Rh; C to 2 Rh (×2); H to 1 Rh; C to 3 Rh (×2); C to 1 Rh (×3)"}, "after": {"eV_against_the_top_on_the_structures_mesh": -0.63, "parting_C2–H3_Å": 3.94, "bonded": "O to 1 Rh; C to 2 Rh (×2); H to 3 Rh; C to 1 Rh (×4); C to 3 Rh"}}, "at_the_top": {"bonds_to_the_slab_Å": {"O1–Rh(s)": [2.13], "C2–Rh(s)": [2.04, 2.51], "H3–Rh(s)": [1.66], "C4–Rh(s)": [1.98, 2.33, 2.53], "C5–Rh(s)": [2.27], "C6–Rh(s)": [1.97, 2.41, 2.44], "C7–Rh(s)": [2.42, 2.49], "C9–Rh(s)": [2.2], "C11–Rh(s)": [2.1]}, "own_bonds_Å": {"O1–C2": 1.27, "C2–C4": 1.44, "C4–C5": 1.44, "C5–C6": 1.47, "C6–C7": 1.46, "C7–C9": 1.45, "C5–C11": 1.47, "C9–C11": 1.47}, "bader_charge_e": -0.91, "bader_charges_e": {"O1": -1.04, "C2": 0.67, "C4": -0.15, "C5": -0.07, "C6": -0.19, "C7": -0.11, "C9": -0.1, "C11": -0.1}, "work_function_eV": {"clean": 5.15, "with_it": 4.79}, "d_band_centre_of_the_bonded_atoms_when_clean_eV": -1.78, "largest_move_of_a_slab_atom_Å": 0.16, "wavenumbers_cm-1": "739i 96 175 218 241 263 298 334 345 366 395 479 522 559 602 637 736 754 778 803 846 886 943 985 1015 1072 1172 1187 1278 1290 1313 1397 1493 3052 3064 3097", "structure_Å": "O1 0.00 0.00 1.55; C2 0.26 0.91 0.71; H3 1.93 1.14 0.71; C4 -0.32 2.22 0.54; C5 -1.67 2.53 0.92; C6 -2.29 3.81 0.55; C7 -3.62 3.83 1.14; H8 -4.16 4.74 1.39; C9 -3.85 2.56 1.81; H10 -4.54 2.44 2.65; C11 -2.65 1.73 1.67; H12 -2.34 1.02 2.45; Rh(s) -1.05 -1.14 0.08; Rh(s) 0.42 0.66 -1.30; Rh(s) 2.84 1.54 -0.62; Rh(s) -1.67 2.40 -1.34; Rh(s) 0.80 3.33 -0.66; Rh(s) -3.77 4.11 -1.32; Rh(s) -1.33 5.04 -0.66; Rh(s) -5.20 2.32 0.10; Rh(s) -3.20 0.55 0.02"}}, "run_times": ["a search for a fragment's poses with the learned potential PET-MAD (84 atoms): 833 s on 16 vCPUs (AMD EPYC).", "a search for a step's saddles with the learned potential PET-MAD (84 atoms): 541 s on 16 vCPUs (Intel Xeon).", "rev-vdW-DF2 search for a saddle and its ends in our DFT code, with the learned potential PET-MAD choosing the steps, 2 runs (84 atoms): 613 to 2,039 s each on 16 vCPUs (AMD EPYC, Intel Xeon).", "rev-vdW-DF2 relaxation of a slab in our DFT code (72 atoms): 34 s on 16 vCPUs (AMD EPYC).", "rev-vdW-DF2 single point on a slab in our DFT code, with a search for lower electronic states, 3 runs (72 to 84 atoms): 25 to 363 s each on 16 vCPUs (AMD EPYC).", "r²SCAN+rVV10 single point on a slab in our DFT code, with a search for lower electronic states, 2 runs (72 to 84 atoms): 122 to 203 s each on 16 vCPUs (AMD EPYC).", "optB88-vdW single point on a slab in our DFT code, with a search for lower electronic states, 2 runs (72 to 84 atoms): 38 to 86 s each on 16 vCPUs (AMD EPYC, Intel Xeon).", "RPBE single point on a slab in our DFT code, with a search for lower electronic states, 2 runs (72 to 84 atoms): 29 to 43 s each on 16 vCPUs (AMD EPYC).", "searches for saddles and their ends with a learned potential, and not DFT (84 atoms): 31 s on one shared H100.", "rev-vdW-DF2 force constants of an adsorbate by finite differences in our DFT code, 2 runs (84 atoms): 640 to 644 s each on 16 vCPUs (AMD EPYC)."]}